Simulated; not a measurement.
{"formula": "MnTi2S4", "space_group": "R3m", "property": "relaxed structure and formation energy", "method": {"name": "r²SCAN", "program": "dft", "known_error": "On magnetic metals in our tests, it missed measured formation enthalpies by 0.08 eV per atom and volumes by 2% on average. Its competing phases and elements may have used any of our builds. Put on one zero, their energies agreed within 0.13 meV per atom in nine of ten, but about one magnetic run in fifty ended in another state."}, "notes": ["A learned potential took the relaxation's first steps, and DFT finished it. No distortion of lower symmetry was looked for, except any that an order of spins or orbitals brings, so the crystal may be unstable against one.", "The hull is built from a list of measured and predicted phases of these elements, in the same method. Most of those were relaxed by a learned potential and then loosely by DFT, which in a few left the potential's cell as it was.", "In our tests the cohesive energies of 22 transition metals missed by 0.4 eV per atom on average, and a compound carries its elements' errors in proportion.", "The states at the Fermi level are averaged over about 0.1 eV.", "A label such as Mn1 counts that element's sites, in the structure's order.", "The formation energy is relative to antiferromagnetic δ-Mn (lower in r²SCAN than its usual form), ω-Ti (lower in r²SCAN than its usual form) and orthorhombic S₈.", "Without a U, r²SCAN can turn an insulating sulfide or selenide with moments into a metal, as r²SCAN did GaV₄S₈ in our tests, though most such metals had no gap in HSE06 either.", "r²SCAN can give a metal moments that are too large, or that the real one lacks, and can choose the wrong order."], "caution": "Some of these results are doubtful; see the notes after them.", "structure": {"cell": {"a": 7.268, "c": 17.631}, "sites": [["Mn", "3a", 0, 0, 0], ["Mn", "3a", 0, 0, 0.2464], ["Ti", "3a", 0, 0, 0.6076], ["Ti", "9b", 0.1672, 0.8328, 0.4542], ["S", "3a", 0, 0, 0.3791], ["S", "3a", 0, 0, 0.8642], ["S", "9b", 0.1524, 0.8476, 0.7032], ["S", "9b", 0.1734, 0.8266, 0.1987]], "relaxed_in": "r²SCAN", "before_relaxation": {"source": "a calculated one from the Alexandria database", "space_group": "Fd-3m", "origin_choice": 2, "cell": {"a": 10.193}, "sites": [["Mn", "8a", 0.125, 0.125, 0.125], ["Ti", "16d", 0.5, 0.5, 0.5], ["S", "32e", 0.2568, 0.2568, 0.2568]]}}, "values": {"formation_energy_eV_per_atom": -1.453, "energy_above_hull_meV_per_atom": 39, "cohesive_energy_eV_per_atom": 4.94, "band_gap_eV": 0.0, "states_at_fermi_level_per_eV_per_atom": 0.27, "unenhanced_sommerfeld_coefficient_mJ_per_K2_per_mol_of_atoms": 0.63, "density_g_per_cm3": 3.45, "volume_Å3_per_atom": 19.21, "magnetic_order": "antiferromagnetic", "kind_of_order_is_decided_in_this_method": false, "net_moment_μB_per_formula_unit": 0.0, "dimensions_of_bonding": 3, "is_polar": true, "nearest_neighbours_Å": {"Mn–S": 2.34, "Ti–S": 2.41}, "neighbours": {"Mn1": "4 S (3 at 2.37 and 1 at 2.39 Å) [MnS₄ tetrahedron, angles 106 to 113°]", "Mn2": "4 S at 2.34 Å [MnS₄ tetrahedron]", "Ti1 and Ti2": "6 S at 2.41 to 2.55 Å [TiS₆ octahedron, angles 81 to 94°]", "S1, S2, S3 and S4": "1 Mn at 2.34 to 2.39 Å and 3 Ti at 2.41 to 2.55 Å"}, "shortest_distances_of_other_pairs_Å": {"Ti–Ti": 3.43}, "lowest_mixture_of_other_formulas": [{"formula": "Ti2S3", "space_group": "Cc", "share_of_atoms": 0.714, "formation_energy_eV_per_atom": -1.641, "structure_is_by_analogy": true}, {"formula": "MnS", "space_group": "F-43m", "share_of_atoms": 0.286, "formation_energy_eV_per_atom": -1.12, "structure_is_from": "the Materials Project"}], "energy_above_that_mixture_meV_per_atom": 39}, "notes_on_the_results": {"notes": ["The crystal's relaxation began in space group Fd-3m with 14 atoms in the primitive cell, and didn't keep that symmetry.", "Through its 4 S, each Mn shares corners with 12 Ti. Through its 6 S, each Ti shares edges with 6 Ti, and corners with 6 Mn.", "Another structure of this formula, one built by analogy in space group C2/m, lies 34 meV per atom below the crystal. That structure has a formation energy of −1.487 eV per atom and 17.7 Å³ per atom, and is listed with 7 atoms in its primitive cell. On its own mesh of k-points, that structure's gap is zero in r²SCAN (a full calculation may find another magnetic order, and a gap that differs by about 1 eV).", "The MnS in the mixture lies 45 meV per atom below its usual form, which is in space group Fm-3m (COD 9008675).", "The magnetic order is undecided, since the lowest states are too close to rank with confidence.", "Against the structure on which the magnetic orders were first compared, the lowest one's relaxation strains the crystal by up to 1.0% and shifts atoms by up to 0.20 Å."]}, "run_times": {"relaxation_and_ground_state": ["The learned potential PET-OMat, first guess at the structure, which DFT may not use (14 atoms): 10 s on 4 vCPUs (AMD EPYC).", "r²SCAN single point, 16 runs (14 atoms, spin-polarised): from 10 s (5×5×5 k-mesh, light settings) to 67 s (4×4×4 k-mesh, light settings) on 4 vCPUs (Intel Xeon), summing to 6.6 min.", "r²SCAN single point, 11 runs (spin-polarised): from 9 s (28 atoms, 64 k-points, light settings) to 78 s (28 atoms, 256 k-points) on 16 vCPUs, summing to 4.7 min.", "r²SCAN relaxation, 4 runs (spin-polarised): from 7 s (14 atoms, 5×5×5 k-mesh, 5 steps) to 2.5 min (28 atoms, 108 k-points, 9 steps) on 16 vCPUs, summing to 2.9 min.", "r²SCAN single point with band energies (28 atoms, 256 k-points, bands at 68 k-points, spin-polarised): 4.0 min on 16 vCPUs (Intel Xeon).", "Together these used 3.5 vCPU-hours."]}}